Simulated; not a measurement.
{"formula": "Sr2CrNbO6", "space_group": "Fm-3m", "property": "relaxed structure and formation energy", "method": {"name": "r²SCAN+U (U = 1 eV on Cr)", "program": "dft", "known_error": "On oxides and halides with a U in our tests, it missed measured formation enthalpies by 0.03 eV per atom and volumes by 1% on average. Its competing phases and elements may have used any of our builds. Put on one zero, their energies agreed within 0.13 meV per atom in nine of ten, but about one magnetic run in fifty ended in another state."}, "notes": ["The hull is built from a list of measured and predicted phases of these elements, in the same method. Most of those were relaxed by a learned potential and then loosely by DFT, which in a few left the potential's cell as it was.", "The energies of the metals with a U, and of O₂, F₂ and Cl₂, each have a shift that is fitted to measured formation enthalpies.", "The formation energy is relative to fcc Sr (ferromagnetic in r²SCAN, unlike the real metal; the moments lower that metal by about 8 meV per Sr atom), Cr's fitted energy, bcc Nb and O₂'s fitted energy.", "Our list of phases has no other structure of this formula, so none was compared.", "The relaxed crystal is itself among the listed phases, one from the Materials Project.", "Its gap is called direct or indirect in the zone of the magnetic cell, which is twice as large as the crystal's primitive cell and folds its bands.", "In our tests on oxides, the gap in r²SCAN with a U missed measured ones by 0.5 eV on average, and was about as often too wide as too narrow.", "r²SCAN+U can choose the wrong magnetic order, or give one to a crystal that really has none."], "caution": "Some of these results are doubtful; see the notes after them.", "values": {"formation_energy_eV_per_atom": -3.135, "energy_above_hull_meV_per_atom": 0, "band_gap_eV": 2.11, "gap_is_direct": false, "least_direct_gap_eV": 2.44, "density_g_per_cm3": 5.63, "volume_Å3_per_atom": 12.27, "magnetic_order": "antiferromagnetic", "kind_of_order_is_decided_in_this_method": true, "net_moment_μB_per_formula_unit": 0.0, "dimensions_of_bonding": 3, "is_polar": false, "nearest_neighbours_Å": {"Cr–O": 1.97, "Nb–O": 1.98, "Sr–O": 2.79}, "neighbours": {"Sr": "12 O at 2.79 Å [SrO₁₂ cuboctahedron]", "Cr": "6 O at 1.97 Å [CrO₆ octahedron]", "Nb": "6 O at 1.98 Å [NbO₆ octahedron]", "O": "1 Cr at 1.97 Å, 1 Nb at 1.98 Å (Cr–O–Nb 180°) and 4 Sr at 2.79 Å"}, "shortest_distances_of_other_pairs_Å": {"Sr–Cr": 3.42, "Sr–Nb": 3.42, "Sr–Sr": 3.94, "Cr–Nb": 3.94}, "lowest_mixture_of_other_formulas": [{"formula": "Sr5Nb4O15", "space_group": "P-3c1", "share_of_atoms": 0.4, "formation_energy_eV_per_atom": -3.308, "structure_is_from": "the Materials Project"}, {"formula": "SrCr2O4", "space_group": "Pmmn", "share_of_atoms": 0.35, "formation_energy_eV_per_atom": -2.66, "structure_is_from": "the Materials Project"}, {"formula": "Sr4Nb2O9", "space_group": "P6_3/m", "share_of_atoms": 0.25, "formation_energy_eV_per_atom": -3.271, "structure_is_from": "the Materials Project"}], "energy_above_that_mixture_meV_per_atom": -64}, "measured": ["Measured: band gap 2.36 eV (diffuse reflectance)."], "structure": {"cell": {"a": 7.889}, "sites": [["Sr", "8c", 0.25, 0.25, 0.25], ["Cr", "4a", 0, 0, 0], ["Nb", "4b", 0.5, 0.5, 0.5], ["O", "24e", 0.2496, 0, 0]], "relaxed_in": "r²SCAN+U (U = 1 eV on Cr)", "before_relaxation": {"source": "a calculated one from the Materials Project", "space_group": "Fm-3m", "cell": {"a": 8.016}, "sites": [["Sr", "8c", 0.25, 0.25, 0.25], ["Cr", "4a", 0, 0, 0], ["Nb", "4b", 0.5, 0.5, 0.5], ["O", "24e", 0.2498, 0, 0]]}}, "notes_on_the_results": {"notes": ["A learned potential took the relaxation's first steps, and DFT finished it. Its relaxation looked for no distortion of lower symmetry, except any that an order of spins or orbitals brings. A separate calculation of its harmonic phonons, in the same method, gave an imaginary mode. That may mean that the crystal would distort at 0 K, but in a metal or a magnet it can also be only an error of that calculation. These values are for the structure as given.", "Through its 12 O, Sr shares faces with 6 Sr, 4 Cr and 4 Nb, and corners with 12 Sr. Through its 6 O, Cr shares faces with 8 Sr, and corners with 6 Nb. Through its 6 O, Nb shares faces with 8 Sr, and corners with 6 Cr.", "Occupations of the d shells' natural orbitals, out of 1 for each spin, with U = 1 eV on Cr: Cr, majority 0.97 × 3, 0.30 × 2 and minority 0.24 × 2, 0.11 × 3."]}, "run_times": {"relaxation_and_ground_state": ["r²SCAN+U single point, 8 runs: from 6 s (10 atoms, 4×4×4 k-mesh, light settings) to 22 s (20 atoms, 150 k-points, spin-polarised) on 4 vCPUs (AMD EPYC), summing to 90 s.", "r²SCAN+U relaxation (10 atoms, 4×4×4 k-mesh, spin-polarised, 5 steps): 11 s on 4 vCPUs (AMD EPYC).", "r²SCAN+U relaxation (20 atoms, 36 k-points, spin-polarised, 5 steps): 12 s on 16 vCPUs (AMD EPYC).", "r²SCAN+U single point with band energies, 2 runs (20 atoms, 150 k-points, spin-polarised): 12 s (bands at 16 k-points) and 16 s (bands at 50 k-points) on 16 vCPUs (AMD EPYC).", "Together these used 17 vCPU-minutes."]}}